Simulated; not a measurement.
{"formula": "C7H12Cl3NO4S", "space_group": "P-1", "property": "Bader charges", "method": {"name": "r²SCAN+rVV10, with Bader's analysis of the density", "program": "our DFT code", "known_error": "In our tests on over 100 crystals, our DFT code's and VASP's mean charges of an element differed by 0.01 e in the median, and by about 0.3 e at most, in perchlorates, where our DFT code's match a calculation with all the electrons."}, "notes": ["Sites are numbered by element in the order of the structure's list, and are given only where an element's atoms differ by 0.05 e or more.", "A Bader charge is not an oxidation state: in a salt it's usually smaller, and in an alloy it also counts how the atoms share the space.", "Our own script averages the atoms' charges, and gives any maximum of the density on a bond between two like atoms of a non-metal or metalloid to those atoms.", "The remaining notes are on the crystal's structure and ground state.", "In a crystal of molecules, the gap in r²SCAN+rVV10 was typically 35 to 45% narrower than by G₀W₀ in our tests."], "caution": "The crystal's structure or ground state is in some doubt; see the notes after the results.", "structure": {"cell": {"a": 5.824, "b": 8.838, "c": 12.452, "alpha": 73.73, "beta": 87.72, "gamma": 85.59}, "sites": [["C", "2i", 0.0235, 0.0248, 0.2336], ["C", "2i", 0.1205, 0.0195, 0.6537], ["C", "2i", 0.2013, 0.5118, 0.397], ["C", "2i", 0.2988, 0.3706, 0.359], ["C", "2i", 0.3885, 0.4755, 0.7647], ["C", "2i", 0.4132, 0.4192, 0.2428], ["C", "2i", 0.4939, 0.74, 0.034], ["H", "2i", 0.0084, 0.3032, 0.6509], ["H", "2i", 0.155, 0.2987, 0.3565], ["H", "2i", 0.2432, 0.5401, 0.7155], ["H", "2i", 0.2786, 0.4794, 0.1845], ["H", "2i", 0.3346, 0.6836, 0.0324], ["H", "2i", 0.3564, 0.2191, 0.5159], ["H", "2i", 0.4348, 0.6554, 0.5281], ["H", "2i", 0.4674, 0.8289, 0.0798], ["H", "2i", 0.4535, 0.2028, 0.0519], ["H", "2i", 0.4399, 0.809, 0.5803], ["H", "2i", 0.4385, 0.3734, 0.7331], ["H", "2i", 0.4748, 0.3127, 0.2194], ["O", "2i", 0.0663, 0.6056, 0.3226], ["O", "2i", 0.143, 0.1653, 0.6132], ["O", "2i", 0.2478, 0.5313, 0.4868], ["O", "2i", 0.1944, 0.9108, 0.6154], ["N", "2i", 0.4571, 0.2743, 0.4467], ["S", "2i", 0.2744, 0.4024, 0.9057], ["Cl", "2i", 0.0505, 0.0884, 0.8548], ["Cl", "2i", 0.0171, 0.7722, 0.8378], ["Cl", "2i", 0.3222, 0.9768, 0.2738]], "relaxed_in": "r²SCAN+rVV10", "starting_structure": "a measured one from the Crystallography Open Database"}, "values": {"mean_charges_e": {"C": 0.58, "H": 0.22, "O": -1.26, "N": -1.18, "S": 0.01, "Cl": -0.18}, "charges_of_unlike_sites_e": {"C1": 0.35, "C2": 1.87, "C3": 1.73, "C4": 0.3, "C5": -0.09, "C6": 0.03, "C7": -0.13, "H1": 0.67, "H2": 0.1, "H3": 0.06, "H4": 0.06, "H5": 0.06, "H6": 0.53, "H7": 0.51, "H8": 0.05, "H9": 0.05, "H10": 0.52, "H11": 0.04, "H12": 0.04, "Cl1": -0.14, "Cl2": -0.17, "Cl3": -0.22}, "mean_basin_volumes_Å3": {"C": 7.1, "H": 5.1, "O": 17.0, "N": 13.5, "S": 26.8, "Cl": 28.7}}, "ground_state": {"method": "r²SCAN+rVV10", "program": "our DFT code", "energy_above_hull_meV_per_atom": 217, "magnetic_order": "none"}, "notes_on_the_results": {"notes": ["The remaining notes are on the crystal's structure and ground state.", "The crystal's relaxation moved far from the starting structure.", "Its volume ends 7% smaller than in the measured structure from which it began. The calculation leaves out thermal and zero-point expansion."]}, "run_times": {"this_property": ["Our DFT code, r²SCAN+rVV10 single point with Bader charges (56 atoms, 80 k-points): 39 s on 16 vCPUs (AMD EPYC)."]}}